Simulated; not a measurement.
{"formula": "Bi3CuO6", "space_group": "P2/m", "property": "dielectric response", "method": {"name": "r²SCAN perturbation theory, at 0 K", "program": "dft", "known_error": "In our tests of r²SCAN on salts of Pb or Bi, without spin–orbit coupling, no electronic permittivity under 10 was compared with a measurement."}, "notes": ["Our six compounds of Cu had electronic permittivities 15 to 38% too high.", "The indices and the reflectance, at normal incidence, hold well below the gap and above the vibrations, and the polarisability is by Clausius and Mossotti's relation. A single permittivity is a mean over directions, and the single index and the reflectance follow from the mean electronic permittivity. The principal indices are listed lowest first, and the birefringence is their spread.", "Tensors have x along a and y in the plane of a and b, and a Born tensor is that of the atom at its site's listed position, with a row for each direction of the field. An element's sites are numbered in the structure's order.", "The listed frequencies are harmonic, at Γ and transverse, with each degenerate set given once. Stability away from Γ wasn't calculated.", "The remaining notes are on the crystal's structure and ground state.", "r²SCAN binds monovalent Cu in oxides too weakly against divalent Cu and the metal, by about 0.1 eV for each Cu atom in our test against measurement. So it makes Cu₂O unstable against CuO and Cu, though the real one is stable.", "The ground state's two gaps alone don't show whether spin–orbit coupling has inverted the bands.", "r²SCAN puts Cu's and Ag's filled d levels too high, so such a compound's gap is typically 0.8 to 1.5 eV too narrow, and can close."], "caution": "Some of these results are doubtful; see the notes after them.", "structure": {"cell": {"a": 3.979, "b": 5.561, "c": 6.758, "beta": 102.42}, "sites": [["Bi", "1a", 0, 0, 0], ["Bi", "2n", 0.3716, 0.5, 0.7267], ["Cu", "1c", 0, 0, 0.5], ["O", "2j", 0.5, 0.2643, 0], ["O", "4o", 0.0799, 0.233, 0.3221]], "relaxed_in": "r²SCAN", "starting_structure": "a calculated one, made by putting other elements into a structure from the Materials Project or the Crystallography Open Database and relaxing it with the learned potential PET-OMat"}, "values": {"static_permittivity": null, "electronic_permittivity": 7.98, "ionic_permittivity": null, "refractive_index": 2.83, "principal_refractive_indices": [2.584, 2.921, 2.957], "birefringence": 0.374, "reflectance_below_the_gap": 0.228, "electronic_polarisability_Å3_per_formula_unit": 24.4, "static_permittivity_tensor": null, "electronic_permittivity_tensor": [[7.76, 0, -0.92], [0, 8.75, 0], [-0.92, 0, 7.45]], "born_charges_e": [{"site": "Bi1", "mean": 5.15, "tensor": [[5.01, 0, -1.81], [0, 4.46, 0], [-0.32, 0, 5.99]]}, {"site": "Bi2", "mean": 4.53, "tensor": [[3.94, 0, 0.2], [0, 5.08, 0], [0.68, 0, 4.58]]}, {"site": "Cu", "mean": 1.16, "tensor": [[-0.64, 0, -0.34], [0, 2.2, 0], [-0.49, 0, 1.92]]}, {"site": "O1", "mean": -2.94, "tensor": [[-2.41, 0, 0.18], [0, -3.1, 0], [-0.13, 0, -3.31]]}, {"site": "O2", "mean": -2.38, "tensor": [[-1.86, 0.45, 0.35], [0.32, -2.65, 0.49], [-0.07, -0.03, -2.61]]}], "infrared_active_frequencies_cm-1": [14, 82, 89, 107, 125, 143, 215, 238, 291, 294, 382, 395, 449, 531, 598], "permittivity_that_each_adds": null, "other_optical_frequencies_cm-1": [84, 88, 160, 184, 236, 259, 345, 398, 432, 470, 537, 577], "highest_polar_longitudinal_frequency_cm-1": 616}, "ground_state": {"method": "r²SCAN", "program": "dft", "energy_above_hull_meV_per_atom": 56, "magnetic_order": "none"}, "notes_on_the_results": {"notes": ["The least direct gap is only 0.80 eV in r²SCAN, whose gaps are usually too narrow, and spin–orbit coupling is left out, so the electronic permittivity and the figures that follow from it may be far off.", "The static permittivity is too unsure to count as a result. A polar vibration, at 14 cm⁻¹, is too near zero to tell whether the crystal would distort, since for such a vibration a real frequency under 20 cm⁻¹ can't be told from an imaginary one. As calculated, the static permittivity would be 36.7 along b, and from 55.3 to 264 in the plane of a and c, with a mean of 119. The polar vibrations' mean frequency, weighted by what each adds and taken over inverse squares, is only roughly 16 cm⁻¹.", "The lowest optical vibration's kinetic energy is 85% Bi and 13% O, and the highest one's 75% O and 25% Cu.", "Spin–orbit coupling may invert the bands, and these values, which leave it out, could then be far off.", "The structure's symmetry forbids piezoelectricity.", "The remaining notes are on the crystal's structure and ground state.", "The crystal's relaxation began in space group P-1 with 10 atoms in the primitive cell, and ended within 0.03 Å of the higher symmetry of space group P2/m."]}, "run_times": {"this_property": ["r²SCAN DFPT Γ-point phonons, permittivity and Born charges with their ground state (10 atoms, 300 k-points, 1,200-point k-mesh for the field's response in a reduced basis): 30 min on 16 vCPUs (Intel Xeon)."]}}